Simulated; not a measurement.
{"formula": "LaRh4Sn6", "space_group": "I-42m", "property": "relaxed structure and formation energy", "method": {"name": "r²SCAN", "program": "dft", "known_error": "On alloys and other crystals with few anions or none in our tests, it missed measured formation enthalpies by 0.05 eV per atom and volumes by 1.5% on average. Its competing phases and elements may have used any of our builds. Put on one zero, their energies agreed within 0.13 meV per atom in nine of ten, but about one magnetic run in fifty ended in another state."}, "notes": ["A learned potential took the relaxation's first steps, and DFT finished it. No distortion of lower symmetry was looked for, except any that an order of spins or orbitals brings, so the crystal may be unstable against one.", "The values with spin–orbit coupling rest on a further run, with no atom moved. All the others leave it out.", "The hull is built from a list of measured and predicted phases of these elements, in the same method. Most of those were relaxed by a learned potential and then loosely by DFT, which in a few left the potential's cell as it was.", "In our tests the cohesive energies of 22 transition metals missed by 0.4 eV per atom on average, and a compound carries its elements' errors in proportion.", "The states at the Fermi level are averaged over about 0.1 eV.", "A label such as Sn1 counts that element's sites, in the structure's order.", "The formation energy is relative to double hcp La, fcc Rh and grey Sn.", "Our list of phases has no other structure of this formula, so none was compared.", "r²SCAN puts grey tin, the reference for Sn, about 0.1 eV per atom too far below white tin, the metal (against the real difference in Mehl et al., arXiv:2010.07168). So a metal's formation energy can be about 0.1 eV too high for each Sn atom, as our fit to measured intermetallics also finds, with a wide scatter. That changes its energy above the hull only where elemental Sn is a competing phase."], "values": {"formation_energy_eV_per_atom": -0.633, "energy_above_hull_meV_per_atom": 0, "cohesive_energy_eV_per_atom": 4.75, "band_gap_eV": 0.0, "states_at_fermi_level_per_eV_per_atom": 0.34, "unenhanced_sommerfeld_coefficient_mJ_per_K2_per_mol_of_atoms": 0.79, "density_g_per_cm3": 8.83, "volume_Å3_per_atom": 21.58, "magnetic_order": "none", "formation_energy_with_spin_orbit_eV_per_atom": -0.63, "band_gap_with_spin_orbit_eV": 0.0, "states_at_fermi_level_with_spin_orbit_per_eV_per_atom": 0.34, "dimensions_of_bonding": 3, "is_polar": false, "nearest_neighbours_Å": {"Rh–Sn": 2.58, "La–Rh": 3.27}, "neighbours": {"La": "4 Rh at 3.27 Å and 12 Sn (4 at 3.39, 4 at 3.51 and 4 at 3.77 Å)", "Rh": "6 Sn (1 at 2.58, 3 at 2.70 and 2 at 2.71 Å), 2 Rh at 3.00 Å and 1 La at 3.27 Å", "Sn1": "4 Rh at 2.70 Å, 4 Sn at 3.22 Å and 2 La at 3.51 Å", "Sn2": "4 Rh (1 at 2.58, 1 at 2.70 and 2 at 2.71 Å), 3 Sn (2 at 3.22 and 1 at 3.41 Å) and 2 La at 3.39 and 3.77 Å"}, "lowest_mixture_of_other_formulas": [{"formula": "LaRh2Sn4", "space_group": "Pnma", "share_of_atoms": 0.636, "formation_energy_eV_per_atom": -0.679, "structure_is_from": "the Materials Project"}, {"formula": "RhSn", "space_group": "Pnma", "share_of_atoms": 0.364, "formation_energy_eV_per_atom": -0.488, "structure_is_by_analogy": true}], "energy_above_that_mixture_meV_per_atom": -23}, "structure": {"cell": {"a": 7.014, "c": 9.649}, "sites": [["La", "2a", 0, 0, 0], ["Rh", "8i", 0.1807, 0.1807, 0.417], ["Sn", "4c", 0, 0.5, 0], ["Sn", "8i", 0.1717, 0.1717, 0.6968]], "relaxed_in": "r²SCAN", "before_relaxation": {"source": "a calculated one from the Open Quantum Materials Database", "space_group": "I-42m", "cell": {"a": 7.051, "c": 9.726}, "sites": [["La", "2a", 0, 0, 0], ["Rh", "8i", 0.1812, 0.1812, 0.419], ["Sn", "4c", 0, 0.5, 0], ["Sn", "8i", 0.1711, 0.1711, 0.6989]]}}, "notes_on_the_results": {"notes": ["The RhSn in the mixture lies 27 meV per atom below a measured form, which is in space group P2_13 (COD 1538742).", "The relaxed crystal is itself among the listed phases, one from OQMD.", "No lower state came from starting with parallel spins."]}, "run_times": {"relaxation_and_ground_state": ["The learned potential PET-MAD, first guess at the structure, which DFT may not use (11 atoms): 14 s on 4 vCPUs (AMD EPYC).", "r²SCAN single point, 5 runs (11 atoms): from 12 s (5×5×5 k-mesh, light settings) to 25 s (7×7×7 k-mesh) on 4 vCPUs (AMD EPYC), summing to 93 s.", "r²SCAN relaxation (11 atoms, 192 k-points, 5 steps): 13 s on 16 vCPUs (AMD EPYC).", "r²SCAN single point with band energies (11 atoms, 192 k-points, bands at 106 k-points): 16 s on 16 vCPUs (AMD EPYC).", "r²SCAN single point with density of states (11 atoms, 75 k-points, 600-point k-mesh for the density of states): 22 s on 4 vCPUs (AMD EPYC).", "r²SCAN+SOC single point with density of states (11 atoms, 75 k-points, 600-point k-mesh for the density of states): 27 s on 16 vCPUs (AMD EPYC).", "Together these used 24 vCPU-minutes."]}}